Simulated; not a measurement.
{"formula": "K3LaTb2Se6", "space_group": "C2/m", "property": "effective masses", "method": {"name": "r²SCAN+rVV10 without spin–orbit coupling or phonons, as the bare bands' conductivity masses, averaged over each edge's carriers at 300 K", "program": "Our DFT code and BoltzTraP2 26.3.1", "known_error": "We have no test with 4f electrons in the core, and in our tests against HSE06 with spin–orbit coupling, r²SCAN's mean masses were 8% off for the electrons of 12 semiconductors and 13% off for the holes of nine, which were mostly too light."}, "notes": ["A carrier's mass is the harmonic mean over directions.", "The distance to the next band is the least at one k-point, among the states within 0.1 eV of the edge.", "Real 4f levels, which are left out, can lie within the gap, and then take the place of a band edge.", "Coordinates of k are in the reciprocal axes of the conventional cell.", "The remaining notes are on the crystal's structure and ground state.", "Tb is calculated as trivalent, with its 4f electrons held in the core, so their moment and levels are left out. Its PAW file is pslibrary's, regenerated with an added f projector that was set by agreement with VASP.", "The gap in r²SCAN+rVV10 is usually too narrow, but the 4f levels that are left out, above all Pr's and Tb's, can really lie inside a wide gap, and make the real one narrower still."], "structure": {"cell": {"a": 7.381, "b": 12.789, "c": 7.945, "beta": 108.07}, "sites": [["K", "2a", 0, 0, 0], ["K", "4g", 0, 0.3354, 0], ["La", "2d", 0, 0.5, 0.5], ["Tb", "4h", 0, 0.167, 0.5], ["Se", "4i", 0.2255, 0, 0.7104], ["Se", "8j", 0.2426, 0.3278, 0.7109]], "relaxed_in": "r²SCAN+rVV10", "starting_structure": "a calculated one from the Alexandria database"}, "values": {"electron_mass_mₑ": 0.57, "electron_masses_by_direction_mₑ": {"at 2° from the normal to the ab plane": 0.71, "across that direction": 0.52}, "electron_density_of_states_mass_mₑ": 1.4, "effective_density_of_conduction_states_at_300_K_per_cm3": 4.1e+19, "conduction_bottom_at": "zone-boundary point k = (0, 1, 0)", "distance_to_the_next_conduction_band_eV": 0.33, "hole_mass_mₑ": 0.82, "hole_masses_by_direction_mₑ": {"along a": 0.6, "along b": 0.61, "normal to the ab plane": 3.0}, "hole_density_of_states_mass_mₑ": 1.5, "effective_density_of_valence_states_at_300_K_per_cm3": 4.5e+19, "valence_top_at": "Γ", "distance_to_the_next_valence_band_eV": 0.0}, "ground_state": {"method": "r²SCAN+rVV10", "program": "our DFT code", "energy_above_hull_meV_per_atom": 5, "magnetic_order_without_4f_moments": "none"}, "notes_on_the_results": {"notes": ["Two bands meet at the valence top, to within 5 meV."]}, "run_times": {"this_property": ["Our DFT code, r²SCAN+rVV10 single point with band energies, 6 runs (12 atoms, 3×3×3 k-mesh): from 13 s (bands at 53 k-points) to 34 s (bands at 320 k-points) on 16 vCPUs (Intel Xeon), summing to 2.2 min.", "BoltzTraP2, band interpolation and Boltzmann transport (12 atoms, 6 bands, 769 irreducible k-points): 31 s on 4 vCPUs (Intel Xeon).", "Together these used 38 vCPU-minutes."]}}